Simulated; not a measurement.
{"formula": "KCu2InF8", "space_group": "I422", "property": "magnetic ground state among collinear orders", "method": {"name": "r²SCAN", "program": "dft", "known_error": "On insulators without a U in our tests, it told rightly whether a magnet has a net moment or is an antiferromagnet in 124 of 135, missed measured ordered moments by 0.4 μB on average, and gave an order to 9 of 22 that really have none. Its competing phases and elements may have used any of our builds. Put on one zero, their energies agreed within 0.13 meV per atom in nine of ten, but about one magnetic run in fifty ended in another state."}, "notes": ["The moments are spins alone, and a site's is that within a sphere whose radius is about 0.4 of its atom's shortest bond."], "caution": "Some of these results are doubtful; see the notes after them.", "structure": {"cell": {"a": 5.578, "c": 9.972}, "sites": [["K", "2a", 0, 0, 0], ["Cu", "4d", 0, 0.5, 0.25], ["In", "2b", 0, 0, 0.5], ["F", "16k", 0.1426, 0.297, 0.6208]], "relaxed_in": "r²SCAN", "starting_structure": "a calculated one, made by putting other elements into a structure from the Materials Project or the Crystallography Open Database and relaxing it with the learned potential PET-OMat"}, "values": {"magnetic_order": "antiferromagnetic", "kind_of_order_is_decided_in_this_method": true, "net_moment_μB_per_formula_unit": 0.0, "site_moments_μB": {"Cu": [0.76, -0.76], "F": [0.05, -0.05]}, "list_of_orders": [{"order": "the ground state's order (spins opposed in none of the Cu–Cu pairs at 3.94 Å and all at 4.99 Å)", "energy_meV_per_magnetic_atom": -3.1}, {"order": "spins opposed in all of the Cu–Cu pairs at 3.94 Å and none at 4.99 Å", "energy_meV_per_magnetic_atom": -1.9}, {"order": "spins opposed in half of the Cu–Cu pairs at 3.94 Å and all at 4.99 Å", "energy_meV_per_magnetic_atom": -1.5}, {"order": "spins opposed in half of the Cu–Cu pairs at 3.94 Å and half at 4.99 Å", "energy_meV_per_magnetic_atom": -1.3}, {"order": "parallel spins", "energy_meV_per_magnetic_atom": 0}]}, "ground_state": {"method": "r²SCAN", "program": "dft", "energy_above_hull_meV_per_atom": 32}, "notes_on_the_results": {"notes": ["By their coarse meshes of k-points, the list's energies can be several meV off.", "Spins are parallel out to 3.94 Å, and opposed in all of the Cu–Cu pairs at 4.99 Å and in none at 5.58 Å. The spins form alternating (001) layers, 5.0 Å apart.", "This is the lowest state found from nine collinear starts. The list's distances and energies, per Cu, are from rougher runs with fewer k-points, on the structure relaxed from parallel spins. With the full k-points, and relaxed only where that promised a gain, this state lies 3.1 meV per Cu below parallel spins. Relaxing this order promised next to no gain, so its structure is the one to which the parallel start relaxed. The list leaves out further states, from −1.0 up.", "Without a U, the gap in r²SCAN of a compound with moments on an open d shell can be several times too narrow."]}}